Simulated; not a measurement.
{"formula": "Zr5CBi3", "space_group": "P6_3/mcm", "property": "optical response and colour of a metal", "method": {"name": "r²SCAN", "program": "dft", "known_error": "In our tests on 21 metals, its reflectance near 633 nm missed the measured one by 4 percentage points in the median, but by 19 to 28 in copper, TiN and AuAl₂, and in an earlier test by 38 in VN."}, "notes": ["The spectrum is that of independent particles, without local fields or spin–orbit coupling. The free electrons' damping isn't calculated, but taken as 0.1 eV. The transitions between bands are smeared by 0.1 eV, and their lifetimes, which would smooth peaks and dips, are left out.", "A reflectance is a flat surface's at normal incidence, and the colour is that of its mirror reflection in daylight. They and ε are means over polarisations. The film is free-standing and has that mean ε, and the sunlight is AM1.5G. The sphere is far smaller than the wavelength, and a value for a range is a mean over photon energy.", "The lowest plasmon is taken as the first energy at which ε₁ rises through zero with an ε₂ under 2, or under 5 if that zero is sharp. The strongest peak of energy loss can lie far higher. Over 8 eV ε₁ often grazes zero, so the plasmon can be many eV wide, and another zero could have counted. Its energy hasn't been tested against measurement."], "values": {"unscreened_plasma_energy_of_free_electrons_eV": 2.39, "least_unscreened_plasma_energy_over_polarisations_eV": 1.74, "polarisation_of_plasmon_and_onset": "along c", "lowest_plasmon_eV": 17.43, "interband_onset_eV": null, "reflectance_percent": {"450 nm": 50, "550 nm": 51, "633 nm": 54, "650 nm": 54}, "permittivity_at_633_nm": {"ε1": 3.3, "ε2": 23}, "interband_ε2": {"0.5 eV": 58, "0.75 eV": 43, "1 eV": 28, "1.25 eV": 29, "1.5 eV": 23, "2 eV": 22, "3 eV": 13, "5 eV": 12}, "colour_CIELAB": {"L*": 77, "a*": 1, "b*": 2, "C*": 2}, "sunlight_absorbed_by_an_opaque_piece_percent": 46, "daylight_through_a_10_nm_film_percent": 22, "width_of_hyperbolic_range_eV": 0.0, "absorption_of_a_small_sphere_in_water_um2_per_um3": {"400 to 700 nm": 14, "700 to 1350 nm": 4.9}, "mean_interband_ε2_from_800_to_2500_nm": 34}, "structure": {"cell": {"a": 8.609, "c": 5.949}, "sites": [["Zr", "4d", "1/3", "2/3", 0], ["Zr", "6g", 0.213, 0, 0.25], ["C", "2b", 0, 0, 0], ["Bi", "6g", 0.5966, 0, 0.25]], "relaxed_in": "r²SCAN", "starting_structure": "a calculated one from the Alexandria database"}, "ground_state": {"method": "r²SCAN", "program": "dft", "energy_above_hull_meV_per_atom": 28, "magnetic_order": "none"}, "notes_on_the_results": {"notes": ["The free electrons' plasma energy is 2.39 eV (1.7 across c and 3.3 along c). The plasmon is given for light polarised along c, where the crystal conducts best. That polarisation's ε₁ first rises through zero at 1.11 eV, but with an ε₂ of 26 that is too damped to count as a plasmon. The lowest zero that is sharp, or has little loss, is the plasmon at 17.43 eV.", "For light polarised along c, the ε₂ of the transitions between bands is already over 1 at 0.3 eV, the lowest energy that is looked at, so no onset is given. A clear window, in which it stays under 1 just above the plasmon, is looked for only where the plasmon lies under 5 eV.", "At 633 nm, depending on the polarisation, it reflects 52% across c and 57% along c, a contrast of 5 points.", "The absorption of a small sphere of it in water has no strong, clear peak between 0.5 and 5 eV, but rises to 40 μm² per μm³ by 5 eV. The sphere's plasmon needs ε₁ near −3.5 and a small ε₂.", "From 2.52 eV to 5.20 eV, ε₁ is negative for one polarisation and positive for another, and that is the widest of several such stretches. But to count as hyperbolic it has to be larger in size than ε₂ in both, and no such range is 0.05 eV wide. Within that stretch it comes nearest at 2.89 eV, where ε is 2.8 + 12i across c and −4.0 + 17i along c."]}, "run_times": {"this_property": ["r²SCAN single point with independent-particle optics (18 atoms, 200 k-points, 270 bands, k·p interpolation between the k-points): 7.6 min on 4 vCPUs (Intel Xeon)."]}}